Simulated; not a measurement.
{"formula": "BaMg2Al2N4", "space_group": "Cm", "property": "band gap", "method": {"name": "HSE06, without phonons or spin–orbit coupling, but for the values that name the coupling", "program": "dft", "known_error": "In our tests on 150 semiconductors to which it gave 1 to 4 eV, HSE06 missed the measured gap by 0.3 eV on average, and was up to about 1 eV too narrow in ionic ones."}, "notes": ["HSE06's band edges were sought on its k-mesh, at points where the ground state's bands lie at or near their edges, and where its own levels pointed to a narrower gap. So a place that symmetry doesn't fix is usually taken from those bands, and is only rough.", "Coordinates of k are in the reciprocal axes of the conventional cell."], "caution": "The crystal's structure or ground state is in some doubt; see the notes after the results.", "values": {"band_gap_eV": 3.34, "gap_type": "indirect", "valence_top_at": "near k = (0, 0.19, 0)", "conduction_bottom_at": "zone-boundary point k = (1, 0, 0)", "least_direct_gap_eV": 3.57, "least_direct_gap_at": "near k = (0.89, 0, −0.83)", "band_gap_with_spin_orbit_eV": 3.35}, "structure": {"cell": {"a": 11.581, "b": 3.387, "c": 8.254, "beta": 134.47}, "sites": [["Ba", "2a", 0, 0, 0], ["Mg", "2a", 0.1838, 0, 0.8214], ["Mg", "2a", 0.3785, 0, 0.5513], ["Al", "2a", 0.6459, 0, 0.4567], ["Al", "2a", 0.8155, 0, 0.1887], ["N", "2a", 0.2256, 0, 0.6176], ["N", "2a", 0.4151, 0, 0.2161], ["N", "2a", 0.6161, 0, 0.8714], ["N", "2a", 0.7601, 0, 0.357]], "relaxed_in": "r²SCAN", "starting_structure": "a calculated one, made by putting other elements into a structure from the Materials Project or the Crystallography Open Database and relaxing it with the learned potential PET-OMat"}, "ground_state": {"method": "r²SCAN", "program": "dft", "energy_above_hull_meV_per_atom": 6, "band_gap_eV": 2.65, "magnetic_order": "none"}, "notes_on_the_results": {"notes": ["The gap with spin–orbit coupling is HSE06's, plus the 0.01 eV that the coupling adds to the gap in r²SCAN on this structure.", "The remaining notes are on the crystal's structure and ground state.", "The crystal lies 6 meV per atom above another structure of this formula, one from our own calculations in space group P4/m."]}, "run_times": {"this_property": ["HSE06 single point with band energies (9 atoms, 81 k-points, bands at 7 k-points): 16 s on 16 vCPUs (AMD EPYC).", "r²SCAN+SOC single point with band energies (9 atoms, 81 k-points, with a search for the band edges over many further k-points): 15 s on 16 vCPUs (AMD EPYC).", "Together these used 8.3 vCPU-minutes.", "Of these, the runs added for a study of the band edges with spin–orbit coupling (methods run: r²SCAN+SOC) used 4.0 vCPU-minutes.", "A calculation may also rest on runs that weren't added for it."]}}